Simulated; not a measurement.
{"formula": "Ca2MnH6", "space_group": "Fm-3m", "property": "relaxed structure and formation energy", "method": {"name": "r²SCAN", "program": "dft", "known_error": "On compounds other than oxides and halides in our tests, it missed measured formation enthalpies by 0.06 eV per atom and volumes by 1.6% on average. Its competing phases and elements may have used any of our builds. Put on one zero, their energies agreed within 0.13 meV per atom in nine of ten, but about one magnetic run in fifty ended in another state."}, "notes": ["A learned potential took the relaxation's first steps, and DFT finished it. No distortion of lower symmetry was looked for, except any that an order of spins or orbitals brings, so the crystal may be unstable against one.", "The hull is built from a list of measured and predicted phases of these elements, in the same method. Most of those were relaxed by a learned potential and then loosely by DFT, which in a few left the potential's cell as it was.", "In our tests the cohesive energies of 22 transition metals missed by 0.4 eV per atom on average, and a compound carries its elements' errors in proportion.", "The formation energy leaves out zero-point energy, which matters with so much hydrogen.", "The formation energy is relative to fcc Ca, antiferromagnetic δ-Mn (lower in r²SCAN than its usual form) and H₂ molecules.", "Our list of phases has no other structure of this formula, so none was compared.", "Its gap is called direct or indirect in the zone of the magnetic cell, which is twice as large as the crystal's primitive cell and folds its bands.", "r²SCAN can choose the wrong magnetic order, or give one to a crystal that really has none."], "caution": "Some of these results are doubtful; see the notes after them.", "structure": {"cell": {"a": 7.077}, "sites": [["Ca", "8c", 0.25, 0.25, 0.25], ["Mn", "4a", 0, 0, 0], ["H", "24e", 0.2331, 0, 0]], "relaxed_in": "r²SCAN", "before_relaxation": {"source": "a calculated one, made by putting other elements into a structure from the Materials Project or the Crystallography Open Database and relaxing it with the learned potential PET-OMat", "space_group": "Fm-3m", "cell": {"a": 7.116}, "sites": [["Ca", "8c", 0.25, 0.25, 0.25], ["Mn", "4a", 0, 0, 0], ["H", "24e", 0.2332, 0, 0]]}}, "values": {"formation_energy_eV_per_atom": -0.52, "energy_above_hull_meV_per_atom": 0, "cohesive_energy_eV_per_atom": 2.9, "band_gap_eV": 0.56, "gap_is_direct": true, "least_direct_gap_eV": 0.56, "density_g_per_cm3": 2.65, "volume_Å3_per_atom": 9.84, "magnetic_order": "antiferromagnetic", "kind_of_order_is_decided_in_this_method": true, "net_moment_μB_per_formula_unit": 0.0, "dimensions_of_bonding": 3, "is_polar": false, "nearest_neighbours_Å": {"Mn–H": 1.65, "Ca–H": 2.5}, "neighbours": {"Ca": "12 H at 2.50 Å [CaH₁₂ cuboctahedron]", "Mn": "6 H at 1.65 Å [MnH₆ octahedron]", "H": "1 Mn at 1.65 Å and 4 Ca at 2.50 Å"}, "shortest_distances_of_other_pairs_Å": {"Ca–Mn": 3.06, "Ca–Ca": 3.54}, "lowest_mixture_of_other_formulas": [{"formula": "CaH2", "space_group": "Pnma", "share_of_atoms": 0.667, "formation_energy_eV_per_atom": -0.673, "structure_is_from": "the Materials Project"}, {"formula": "MnH2", "space_group": "Fm-3m", "share_of_atoms": 0.333, "formation_energy_eV_per_atom": -0.042, "structure_is_by_analogy": true}], "energy_above_that_mixture_meV_per_atom": -58}, "notes_on_the_results": {"notes": ["Through its 12 H, Ca shares faces with 6 Ca and 4 Mn, and corners with 12 Ca. Through its 6 H, Mn shares faces with 8 Ca.", "The relaxed crystal is itself among the listed phases, one built by analogy with a form of Ca₂FeH₆.", "In its magnetic order, a distortion strains the crystal by up to 2.1% and shifts atoms by up to 0.04 Å, which is averaged out in the structure that is given.", "Without a U, the gap in r²SCAN of a compound with moments on an open d shell can be several times too narrow."]}, "run_times": {"relaxation_and_ground_state": ["r²SCAN single point, 5 runs (9 atoms, spin-polarised): from 7 s (5×5×5 k-mesh) to 11 s (1,024 k-points) on 4 vCPUs, summing to 44 s.", "r²SCAN single point, 3 runs (spin-polarised, light settings): from 3 s (18 atoms, 256 k-points) to 25 s (18 atoms, 216 k-points) on 16 vCPUs, summing to 39 s.", "r²SCAN relaxation (9 atoms, 432 k-points, spin-polarised, 4 steps): 24 s on 4 vCPUs (Intel Xeon).", "r²SCAN single point, 2 runs: 4 s (9 atoms, 8×8×8 k-mesh, light settings) and 11 s (18 atoms, 216 k-points, spin-polarised) on 4 vCPUs (AMD EPYC).", "r²SCAN single point, 4 runs (18 atoms, spin-polarised): from 6 s (256 k-points, light settings) to 8 s (490 k-points) on 16 vCPUs, summing to 27 s.", "r²SCAN relaxation (18 atoms, 96 k-points, spin-polarised, 6 steps): 6 s on 16 vCPUs (AMD EPYC).", "r²SCAN single point with band energies (18 atoms, 216 k-points, bands at 88 k-points, spin-polarised): 13 s on 16 vCPUs (AMD EPYC).", "r²SCAN single point with band energies (18 atoms, 216 k-points, bands at 3 k-points, spin-polarised): 15 s on 4 vCPUs (Intel Xeon).", "Together these used 29 vCPU-minutes."]}}